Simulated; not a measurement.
{"formula": "CuNiFe4O8", "space_group": "C2/m", "property": "band gap and magnetic moments under pressure", "method": {"name": "r²SCAN+U (U = 2.4 eV on Ni and 2.5 eV on Fe), from cells of slightly less and more volume with the shape and atoms relaxed, at 0 K", "program": "dft", "known_error": "In our tests of r²SCAN on nine mostly stiff crystals without moments, the gap's dE/d ln V was on average 1.0 eV from the measured one and its dE/dP 7 meV per GPa, though a soft crystal's error per GPa can be many times that, and those tests say nothing of a magnet's slopes."}, "notes": ["The remaining notes are on the crystal's structure and ground state.", "r²SCAN binds monovalent Cu in oxides too weakly against divalent Cu and the metal, by about 0.1 eV for each Cu atom in our test against measurement. So it makes Cu₂O unstable against CuO and Cu, though the real one is stable.", "r²SCAN+U can choose the wrong magnetic order, or give one to a crystal that really has none."], "caution": "The crystal's structure or ground state is in some doubt; see the notes after the results.", "values": {"gap_slope_with_pressure_meV_per_GPa": -11.2, "gap_slope_with_log_volume_eV": 2.16, "least_direct_gap_slope_with_log_volume_eV": 2.21, "log_moment_slope_with_log_volume": 0.14, "hydrostatic_bulk_modulus_GPa": 193}, "structure": {"cell": {"a": 10.383, "b": 5.872, "c": 5.84, "beta": 124.52}, "sites": [["Cu", "2a", 0, 0, 0], ["Ni", "2c", 0, 0, 0.5], ["Fe", "4e", 0.25, 0.25, 0], ["Fe", "4i", 0.3843, 0, 0.6388], ["O", "4i", 0.2452, 0, 0.7548], ["O", "4i", 0.2695, 0, 0.2504], ["O", "8j", 0.0119, 0.2356, 0.7718]], "relaxed_in": "r²SCAN+U (U = 2.4 eV on Ni and 2.5 eV on Fe)", "starting_structure": "a calculated one from the Materials Project"}, "ground_state": {"method": "r²SCAN+U", "program": "dft", "energy_above_hull_meV_per_atom": 20, "band_gap_eV": 0.85, "magnetic_order": "ferrimagnetic"}, "notes_on_the_results": {"notes": ["With 2% less and more volume (steps of 0.02 in ln V), and the shape and atoms relaxed, in the same magnetic order, the pressure changes by +4.02 and −3.69 GPa, which is a bulk modulus of 193 GPa. Each 1% of volume changes a by 0.38%, b by 0.29% and c by 0.28%, and the angles too.", "The r²SCAN+U gap changes by −43 meV when squeezed and by +43 meV when stretched, so dE/d ln V is 2.16 eV and dE/dP is −11.2 meV per GPa.", "The least direct gap changes by −44 meV when squeezed and by +44 meV when stretched, so its dE/d ln V is 2.21 eV and its dE/dP is −11.5 meV per GPa.", "The integral of the spin density's size, which is 1.43 μB per atom, changes by −0.30% when squeezed and by +0.28% when stretched, so d ln m/d ln V is 0.14. The net moment doesn't change.", "The remaining notes are on the crystal's structure and ground state.", "The crystal has moments on Cu, which has no U, and in our tests on such compounds the gap in r²SCAN+U was typically a third of HSE06's."]}, "run_times": {"this_property": ["r²SCAN+U relaxation in a fixed cell, 7 runs (14 atoms, 300 k-points, spin-polarised): from 26 s (2 steps) to 47 s (4 steps) on 16 vCPUs (AMD EPYC), summing to 4.3 min.", "r²SCAN+U single point with band energies, 3 runs (14 atoms, 300 k-points, bands at 75 k-points, spin-polarised): 20 to 21 s each on 16 vCPUs (AMD EPYC), summing to 61 s.", "Together these used 85 vCPU-minutes."]}}